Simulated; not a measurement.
{"formula": "SbO2", "space_group": "C2/c", "property": "electric field gradients and quadrupole couplings", "method": {"name": "r²SCAN", "program": "dft", "known_error": "In our tests on 74 crystals, 83 quadrupole couplings of various elements lay typically 10% from the measured ones, and within 25% four times in five, though small ones can be far off."}, "notes": ["The gradients are for atoms at rest. Vzz is the tensor's principal value of largest size. A coupling is the size of eQVzz/h, for the isotope's tabulated quadrupole moment Q (Stone, IAEA, INDC(NDS)-0833, 2021). A site's number counts its element's sites in the structure's order.", "Spin–orbit coupling is left out, which can move the gradients at and beside Sb. In our tests it moved some heavy elements' by next to nothing, and Bi's in Bi₂Se₃ by over half.", "The remaining notes are on the crystal's structure and ground state.", "The gap in r²SCAN is typically 20 to 30% too narrow, by our tests."], "caution": "The crystal's structure or ground state is in some doubt; see the notes after the results.", "values": {"sites": {"Sb1": {"Vzz_1e21_V_per_m2": 10.4, "asymmetry": 0.09, "Vzz_axis": "towards a neighbouring O", "isotope": "121Sb", "quadrupole_coupling_size_MHz": 136, "highest_NQR_line_MHz": 40.8}, "Sb2": {"Vzz_1e21_V_per_m2": -34.3, "asymmetry": 0.15, "Vzz_axis": "along b", "isotope": "121Sb", "quadrupole_coupling_size_MHz": 451, "highest_NQR_line_MHz": 135}, "O1": {"Vzz_1e21_V_per_m2": -10.3, "asymmetry": 0.6, "isotope": "17O", "quadrupole_coupling_size_MHz": 6.35, "highest_NQR_line_MHz": 1.8}, "O2": {"Vzz_1e21_V_per_m2": 12.0, "asymmetry": 0.59, "isotope": "17O", "quadrupole_coupling_size_MHz": 7.46, "highest_NQR_line_MHz": 2.11}}}, "structure": {"cell": {"a": 12.127, "b": 4.864, "c": 5.406, "beta": 104.21}, "sites": [["Sb", "4c", 0.25, 0.25, 0], ["Sb", "4e", 0, 0.2124, 0.25], ["O", "8f", 0.0938, 0.0876, 0.9657], ["O", "8f", 0.1924, 0.5517, 0.1761]], "relaxed_in": "r²SCAN", "starting_structure": "a calculated one from the Alexandria database"}, "ground_state": {"method": "r²SCAN", "program": "dft", "energy_above_hull_meV_per_atom": 0, "magnetic_order": "none"}, "notes_on_the_results": {"notes": ["By Löwdin's projections, Sb1's p orbital along the axis of Vzz holds 0.58 electrons, and the two across it 0.59 each on average; Sb2's p orbital along the axis of Vzz holds 0.77 electrons, and the two across it 0.50 each on average. These counts move charge from anions to cations, so they compare only between sites with like neighbours, and to about 0.03 electron. In our tests such counts followed large changes of a gradient, but not always those of about 10%.", "The remaining notes are on the crystal's structure and ground state.", "The crystal's relaxation moved far from the starting structure."]}, "run_times": {"this_property": ["r²SCAN single point with electric field gradients (12 atoms, 240 k-points): 13 s on 4 vCPUs (AMD EPYC).", "r²SCAN single point (12 atoms, 240 k-points): 20 s on 4 vCPUs (AMD EPYC).", "Together these used 2.2 vCPU-minutes."]}}